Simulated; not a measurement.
{"material": "amorphous Al₈₇Si₁₃ oxide", "nominal_atomic_percent": {"Al": 33.92, "O": 61.01, "Si": 5.07}, "how_its_cells_were_made": "The learned potential PET-MAD-S 1.6 cooled 6 melts of about 100 atoms (starting temperature 3000 to 3500 K) at 66 to 77 K/ps, with its pressure corrected to DFT's, to 45% of their starting temperature, and then to 300 K in a few ps. VASP, in r²SCAN+rVV10 without spin, then relaxed each glass's atoms and volume at 0 K. Springs kept the hot anions from pairing. So fast a quench leaves more disorder than a real glass has, and the composition may really crystallise or unmix.", "cell": "Number 4 of 6. One cell's values scatter about the glass's.", "atoms_in_the_cell": {"Al": 34, "O": 61, "Si": 5}, "structure": {"method": "A learned potential's quench, last relaxed in r²SCAN+rVV10 by our DFT code.", "cubic_cell_side_angstrom": 10.241, "positions_angstrom": {"Al": [[3.81, 3.73, 1.09], [3.96, 8.42, 6.38], [5.1, 4.14, 3.52], [5.28, 10.08, 8.98], [9.7, 3.19, 6.11], [2.0, 5.12, 3.19], [1.27, 8.22, 7.45], [2.75, 1.98, 9.24], [8.6, 1.84, 0.58], [0.21, 10.09, 9.07], [1.36, 1.04, 1.24], [10.05, 6.67, 9.14], [7.59, 5.91, 7.23], [5.24, 8.03, 3.95], [7.91, 4.55, 4.73], [4.44, 4.78, 8.5], [4.41, 1.97, 6.86], [1.86, 1.88, 4.37], [7.01, 8.76, 7.2], [4.89, 5.43, 5.9], [2.85, 8.59, 1.92], [1.51, 4.83, 8.12], [2.47, 4.09, 5.68], [6.86, 4.66, 0.84], [7.52, 7.53, 9.96], [8.42, 7.71, 4.53], [9.29, 6.14, 2.36], [4.29, 1.18, 1.75], [4.8, 6.3, 1.29], [5.91, 2.5, 9.41], [9.43, 1.62, 3.6], [9.76, 10.15, 5.8], [7.38, 10.1, 2.93], [10.16, 4.25, 0.81]], "O": [[4.04, 6.23, 9.64], [3.01, 8.16, 8.04], [3.85, 0.97, 8.25], [6.42, 6.4, 0.41], [4.41, 7.68, 2.4], [3.79, 4.77, 4.52], [2.84, 2.32, 0.83], [4.37, 9.36, 4.78], [5.31, 9.2, 7.24], [0.12, 9.83, 0.99], [0.93, 6.47, 7.68], [5.24, 1.17, 0.19], [5.15, 4.07, 10.2], [1.81, 8.57, 3.28], [5.43, 1.43, 5.53], [1.67, 3.63, 4.09], [10.2, 2.54, 0.79], [8.32, 6.44, 8.71], [5.15, 3.2, 7.9], [7.4, 3.05, 10.23], [0.38, 5.02, 9.56], [3.39, 1.24, 3.7], [2.95, 2.39, 5.97], [6.93, 8.48, 3.84], [8.2, 10.07, 6.85], [8.9, 3.16, 4.4], [8.78, 2.32, 7.3], [8.69, 0.09, 4.24], [0.59, 5.27, 2.11], [0.28, 1.52, 5.32], [2.34, 7.75, 0.48], [0.84, 1.38, 2.92], [3.38, 5.11, 6.96], [5.85, 5.63, 7.46], [5.63, 0.42, 2.97], [9.21, 7.29, 0.59], [4.77, 2.87, 2.35], [7.65, 7.43, 6.23], [8.54, 4.74, 6.36], [0.56, 9.94, 7.26], [8.88, 0.75, 9.35], [5.87, 5.16, 2.31], [7.06, 8.84, 8.95], [0.26, 8.36, 8.99], [8.41, 6.01, 3.91], [6.53, 1.15, 8.33], [3.29, 5.19, 1.87], [6.17, 4.45, 4.91], [2.95, 0.02, 1.51], [4.61, 8.79, 9.98], [1.43, 0.93, 9.6], [7.79, 9.19, 1.4], [0.95, 3.95, 6.7], [4.8, 7.1, 5.4], [1.46, 6.24, 4.43], [8.19, 1.41, 2.23], [2.74, 3.76, 8.96], [2.22, 8.32, 5.86], [10.07, 8.32, 5.25], [8.54, 4.85, 1.37], [9.49, 7.88, 2.88]], "Si": [[3.46, 7.77, 9.55], [9.34, 8.71, 1.48], [1.32, 7.83, 4.59], [4.72, 0.64, 4.35], [8.09, 1.07, 7.92]]}}, "density": {"method": "The volume that VASP's r²SCAN+rVV10 gave after the learned potential's quench.", "known_error": "It was 4% from the measured density (root mean square) in 45 oxide glasses and dense films.", "g_per_cm3": 3.14}, "thermal_conductivity": {"method": "Calculated by the harmonic theory of Allen and Feldman, in r²SCAN+rVV10 without spin, by our plane-wave PAW DFT code. That relaxed the cell's atoms again at its volume, to 0.003 eV/Å, and found its force constants by perturbation theory, at 500 eV and Γ. They were interpolated to 4×4×4 wavevectors, with the long-ranged forces of the Born charges. A mode's diffusivity sums its couplings to the others by the heat flux, and we gave that sum's delta function a Gaussian's standard deviation of 1.6 meV, which is four spacings of the lower half of the modes. The modes have Bose–Einstein statistics, and the structure is frozen at every temperature. Anharmonicity, the long free paths of sound waves, any electrons' heat and a film's interfaces are left out.", "known_error": "It usually reads low, and it failed its check on films. For about 55 bulk oxide glasses at room temperature, it gave a median 0.8 of the measured value, and 0.65 to 1.1 for eight in ten. About a quarter of those were measured as diffusivities, which we multiplied by our own heat capacities. For 19 oxide and nitride films the median was 0.8 too, but that range was 0.5 to 1.6, and it predicted the changes between one laboratory's films no better than assuming none. In–Zn and In–Ga–Zn oxides read 0.45 to 0.75, and no oxide of Hf or Zr could be checked. Other temperatures are nearly unchecked, and the cold values can be much lower still, as Si₃N₄'s was at 100 K.", "at_300_k_w_per_m_k": 1.47, "along_x_y_and_z_at_300_k_w_per_m_k": [1.46, 1.38, 1.55], "by_temperature_w_per_m_k": {"100 K": 0.548, "150 K": 0.878, "200 K": 1.13, "250 K": 1.33, "300 K": 1.47, "400 K": 1.65, "500 K": 1.75, "600 K": 1.82}}, "dielectric_response": {"method": "Perturbation theory in r²SCAN+rVV10 by our DFT code, on a shifted 2×2×2 mesh, with the ions' part from the harmonic modes at Γ. One soft mode can dominate that part in a cell.", "known_error": "These weren't themselves checked against measurements. In 356 oxide cells both constants were a median 2% above those of a method in VASP, whose static constant erred by about 25% against measured oxides. That one was 1.6 to 1.8 times too high for five of nine films with much La or Zr, and only 0.4 to 0.6 of the four highest measured constants, those of Nb₂O₅, SrTa₂O₆, LaLuO₃ and a bismuth borate.", "electronic_dielectric_constant": 2.78, "static_dielectric_constant": 8.0, "mean_born_charges_e": {"Al": 2.8, "O": -1.82, "Si": 3.1}}, "run_times": ["r²SCAN+rVV10 relaxation, perturbation theory with a field and Allen–Feldman sums in our DFT code (100 atoms): 354 s on 16 vCPUs (AMD EPYC)."]}